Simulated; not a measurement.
{"formula": "GaNb2F11", "space_group": "Ibam", "property": "electric field gradients and quadrupole couplings", "method": {"name": "r²SCAN", "program": "dft", "known_error": "In our tests on 74 crystals, 83 quadrupole couplings of various elements lay typically 10% from the measured ones, and within 25% four times in five, though small ones can be far off."}, "notes": ["The gradients are for atoms at rest. Vzz is the tensor's principal value of largest size. A coupling is the size of eQVzz/h, for the isotope's tabulated quadrupole moment Q (Stone, IAEA, INDC(NDS)-0833, 2021). A site's number counts its element's sites in the structure's order.", "The remaining notes are on the crystal's structure and ground state.", "The gap of a halide in r²SCAN is typically 25 to 35% too narrow, by our tests."], "values": {"sites": {"Ga": {"Vzz_1e21_V_per_m2": 0.85, "asymmetry": 0.44, "Vzz_axis": "along a", "isotope": "69Ga", "quadrupole_coupling_size_MHz": 3.53, "highest_NQR_line_MHz": 1.82}, "Nb": {"Vzz_1e21_V_per_m2": 17.4, "asymmetry": 0.74, "isotope": "93Nb", "quadrupole_coupling_size_MHz": 135, "highest_NQR_line_MHz": 21.5}, "F1": {"Vzz_1e21_V_per_m2": 15.0, "asymmetry": 0.34}, "F2": {"Vzz_1e21_V_per_m2": 12.6, "asymmetry": 0.18}, "F3": {"Vzz_1e21_V_per_m2": 8.87, "asymmetry": 0.26}, "F4": {"Vzz_1e21_V_per_m2": 7.97, "asymmetry": 0.35}}}, "structure": {"cell": {"a": 7.945, "b": 10.219, "c": 11.53}, "sites": [["Ga", "4a", 0, 0, 0.25], ["Nb", "8j", 0.1113, 0.3154, 0], ["F", "4d", 0.5, 0, 0], ["F", "8j", 0.1316, 0.7095, 0], ["F", "16k", 0.1008, 0.1823, 0.1142], ["F", "16k", 0.2358, 0.402, 0.1158]], "relaxed_in": "r²SCAN", "starting_structure": "a calculated one from the Alexandria database"}, "ground_state": {"method": "r²SCAN", "program": "dft", "energy_above_hull_meV_per_atom": 69, "magnetic_order": "none"}, "notes_on_the_results": {"notes": ["By Löwdin's projections, Ga's p orbital along the axis of Vzz holds 0.14 electrons, and the two across it 0.17 each on average. These counts move charge from anions to cations, so they compare only between sites with like neighbours, and to about 0.03 electron. In our tests an imbalance of under 0.2 electron followed the gradient poorly."]}, "run_times": {"this_property": ["r²SCAN single point with electric field gradients (28 atoms, 96 k-points): 10 s on 16 vCPUs (AMD EPYC).", "r²SCAN single point (28 atoms, 96 k-points): 16 s on 16 vCPUs (AMD EPYC).", "Together these used 6.9 vCPU-minutes."]}}